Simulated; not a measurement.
{"material": "amorphous Hf₇₅Fe₂₅", "nominal_atomic_percent": {"Fe": 25.0, "Hf": 75.0}, "how_its_cells_were_made": "The learned potential PET-OMat-S 1.0 cooled 6 melts of about 100 atoms (starting temperature 2100 to 2700 K) at 17 to 21 K/ps, with its pressure corrected to DFT's, to 45% of their starting temperature, and then to 300 K in a few ps. VASP, in r²SCAN at one k-point, with collinear spin from a ferromagnetic start, then relaxed each glass's atoms and volume at 0 K. So fast a quench leaves more disorder than a real glass has, and the composition may really crystallise or unmix.", "cell": "Number 6 of 6. One cell's values scatter about the glass's.", "atoms_in_the_cell": {"Fe": 25, "Hf": 75}, "structure": {"method": "A learned potential's quench, relaxed in r²SCAN by VASP.", "cubic_cell_side_angstrom": 12.467, "positions_angstrom": {"Fe": [[5.83, 11.55, 4.84], [12.02, 2.84, 3.28], [10.5, 9.5, 12.1], [9.1, 11.98, 4.16], [3.79, 5.15, 7.78], [7.0, 2.45, 2.36], [1.21, 5.29, 9.07], [0.89, 0.68, 4.08], [7.55, 8.22, 5.83], [5.03, 1.4, 9.41], [11.05, 6.75, 3.84], [8.7, 6.25, 3.89], [1.36, 7.96, 3.4], [4.46, 3.1, 11.25], [12.16, 10.95, 10.22], [0.66, 2.9, 5.27], [10.32, 9.03, 6.88], [11.31, 0.48, 0.21], [5.06, 10.23, 11.82], [8.1, 10.81, 9.21], [6.73, 10.51, 1.05], [3.41, 10.03, 8.24], [4.95, 4.3, 2.78], [9.35, 4.38, 12.12], [10.74, 4.62, 8.2]], "Hf": [[11.77, 2.83, 0.66], [0.28, 0.98, 10.68], [11.73, 6.85, 8.5], [8.93, 1.71, 0.7], [2.64, 6.15, 11.09], [12.09, 4.71, 10.74], [9.26, 2.54, 3.48], [9.31, 6.62, 6.58], [11.62, 8.43, 1.88], [8.55, 7.75, 1.66], [0.62, 6.0, 0.81], [10.69, 12.33, 8.24], [7.64, 1.08, 5.69], [2.38, 8.63, 0.89], [2.78, 3.19, 9.29], [5.21, 5.14, 9.8], [2.61, 10.16, 10.7], [0.78, 0.35, 6.62], [7.65, 0.85, 8.94], [4.84, 5.15, 0.38], [12.31, 2.78, 8.11], [2.55, 12.41, 8.74], [4.08, 9.43, 3.53], [5.46, 11.04, 9.43], [8.92, 3.21, 7.4], [4.19, 4.84, 5.26], [2.48, 3.09, 3.22], [7.06, 9.75, 3.58], [6.19, 6.24, 7.12], [3.43, 0.11, 4.01], [3.01, 2.26, 6.3], [4.98, 0.02, 6.86], [7.04, 3.17, 11.14], [10.03, 2.49, 10.32], [9.76, 11.87, 11.07], [7.82, 9.41, 11.53], [2.56, 10.48, 5.96], [0.39, 8.16, 10.96], [2.55, 7.55, 8.4], [6.53, 0.1, 11.84], [11.36, 10.95, 5.48], [5.52, 8.2, 1.0], [1.21, 10.54, 3.25], [7.34, 4.37, 4.95], [6.05, 6.88, 3.88], [0.51, 9.93, 8.14], [7.66, 8.31, 8.59], [8.67, 5.29, 9.39], [4.73, 2.05, 1.27], [10.32, 9.37, 9.47], [10.2, 7.09, 11.7], [3.23, 6.29, 2.54], [7.42, 4.76, 1.84], [4.96, 8.16, 10.27], [2.96, 7.49, 5.41], [1.4, 5.05, 6.72], [10.4, 5.17, 2.04], [9.32, 10.74, 1.59], [3.53, 0.66, 11.33], [2.28, 3.5, 0.12], [1.55, 0.77, 1.46], [5.38, 9.29, 6.54], [11.28, 0.19, 2.72], [8.26, 10.7, 6.53], [0.69, 5.44, 3.75], [4.08, 11.35, 1.22], [0.19, 10.79, 0.19], [5.72, 3.16, 7.54], [12.38, 7.95, 5.65], [9.69, 8.89, 4.31], [7.31, 6.36, 11.61], [10.93, 4.51, 5.4], [6.86, 0.12, 2.66], [10.76, 1.39, 5.62], [5.29, 2.25, 4.36]]}}, "density": {"method": "The volume that VASP's r²SCAN gave after the learned potential's quench.", "known_error": "Against 31 measured amorphous metals it was 3% high on average, and its root-mean-square error in a change was 9%.", "g_per_cm3": 12.7}}